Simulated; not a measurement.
{"formula": "Y2AuAl8", "space_group": "P4/mmm", "property": "plasma frequency and Fermi velocity", "method": {"name": "r²SCAN", "program": "The DFT code and BoltzTraP2 26.3.1", "known_error": "In our tests on 28 metals, its plasma frequencies missed the measured ones by 13% in the median and were mostly too high, most of all in the magnets Fe and FeSn, at 1.7 and 2.6 times the measured."}, "notes": ["BoltzTraP2 interpolated the bands from 252 irreducible k-points. The sums over the Fermi surface are at 300 K, without spin–orbit coupling. The plasma frequency is Drude's, unscreened. All electrons are taken to have one mean free path λ, which isn't calculated. Correlations that make electrons heavier are left out."], "values": {"plasma_frequency_eV": 4.58, "rms_fermi_velocity_1e5_m_per_s": 6.7, "resistivity_times_mean_free_path_1e-16_ohm_m2": 17.6, "lowest_plasma_frequency_eV": 3.1, "highest_plasma_frequency_eV": 5.16, "resistivity_times_mean_free_path_along_best_axis_1e-16_ohm_m2": 14.7, "resistivity_times_mean_free_path_along_worst_axis_1e-16_ohm_m2": 29.3}, "structure": {"cell": {"a": 4.31, "c": 11.207}, "sites": [["Y", "2g", 0, 0, 0.3149], ["Au", "1a", 0, 0, 0], ["Al", "2e", 0, 0.5, 0.5], ["Al", "2h", 0.5, 0.5, 0.3054], ["Al", "4i", 0, 0.5, 0.1302]], "relaxed_in": "r²SCAN", "starting_structure": "a calculated one from the Alexandria database"}, "ground_state": {"method": "r²SCAN", "program": "dft", "energy_above_hull_meV_per_atom": 78, "magnetic_order": "none"}, "notes_on_the_results": {"notes": ["The plasma frequency is 5.16 eV in the ab plane and 3.10 along c, with a root mean square of 4.58. On their own k-mesh, these sums have 0.34 states per eV and atom at the Fermi level.", "The resistivity times λ is 14.7 × 10⁻¹⁶ Ω m² in the ab plane and 29.3 along c, with a harmonic mean of 17.6."]}, "run_times": {"this_property": ["r²SCAN single point with band energies (11 atoms, 256 k-points, bands at 50 k-points): 23 s on 4 vCPUs (Intel Xeon).", "r²SCAN single point with band energies, 4 runs (11 atoms, 256 k-points): from 7 s (bands at 252 k-points) to 9 s (bands at 320 k-points) on 16 vCPUs (AMD EPYC), summing to 32 s.", "BoltzTraP2, band interpolation and Boltzmann transport, 3 runs (11 atoms, 5 bands): from 5 s (50 irreducible k-points) to 6 s (252 irreducible k-points) on 4 vCPUs (AMD EPYC), summing to 16 s.", "Together these used 11 vCPU-minutes."]}}